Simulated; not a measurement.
{"formula": "KSb2O4H2Te2", "space_group": "R-3", "property": "refractive index and optical absorption", "method": {"name": "r²SCAN by independent particles, moved to HSE06's gap, without excitons, local fields, phonons or spin–orbit coupling", "program": "dft", "known_error": "In our tests on 54 crystals with direct gaps over 1.2 eV, it missed the refractive index measured below the gap by 3% on average, while Abbe numbers were about a quarter too high, and absorption near the edge was often only half the measured."}, "notes": ["Local fields, which are strong in a molecule or a molecular ion, would lower the index most along its bonds, and can halve the birefringence. If p, d or f levels of Sb and Te form a band edge, spin–orbit coupling mixes them, which can brighten a weak or forbidden transition, though not one that parity forbids, and can shrink the spread between polarisations.", "Coordinates of k are in the reciprocal axes of the conventional cell.", "The remaining notes are on the crystal's structure and ground state.", "With spin–orbit coupling a gap in r²SCAN is usually too narrow, so it needn't be nearer the real one than the gap without."], "caution": "Some of these results are doubtful; see the notes after them.", "values": {"refractive_index_at_long_wavelengths": 3.11, "electronic_permittivity": 9.7, "refractive_index_at_589_nm": 3.01, "refractive_index_at_589_nm_by_polarisation": {"across c": 3.05, "along c": 2.93}, "birefringence_at_long_wavelengths": 0.126, "birefringence_at_589_nm": 0.124, "abbe_number": null, "onset_of_direct_absorption_at_1_per_μm_eV": 1.13, "onset_above_band_gap_eV": 0.15, "onset_of_direct_absorption_at_10_per_μm_eV": 1.45, "direct_absorption_at_589_nm_per_μm": 32, "efficiency_of_an_ideal_solar_cell_0.5_μm_thick_by_direct_absorption_percent": 27.9}, "structure": {"cell": {"a": 27.631, "c": 5.741}, "sites": [["K", "18f", 0.0369, 0.1424, 0.2225], ["Sb", "18f", 0.0172, 0.8025, 0.2598], ["Sb", "18f", 0.0952, 0.5604, 0.4248], ["O", "18f", 0.0288, 0.0818, 0.6661], ["O", "18f", 0.0493, 0.1846, 0.7575], ["O", "18f", 0.052, 0.8603, 0.0099], ["O", "18f", 0.0517, 0.86, 0.5104], ["H", "18f", 0.0046, 0.9364, 0.432], ["H", "18f", 0.0356, 0.12, 0.6976], ["Te", "18f", 0.0129, 0.6294, 0.3859], ["Te", "18f", 0.0202, 0.4627, 0.013]], "relaxed_in": "r²SCAN", "starting_structure": "a calculated one from the Materials Project"}, "ground_state": {"method": "r²SCAN", "program": "dft", "energy_above_hull_meV_per_atom": 0, "magnetic_order": "none"}, "notes_on_the_results": {"notes": ["Every transition is moved up by 0.28 eV, which makes the least direct gap 0.98 eV, as in HSE06. That is also its band gap.", "The transition across r²SCAN's least direct gap, at the zone-boundary point k = (0, 1, 0.5), is weak: its Kane energy 2|p|²/m is 0.48 eV, as a mean over polarisations (0.72 across c and 0.00 along c). That is summed over the 2 transitions within about 0.03 eV of the lowest. The first transition at that point whose mean Kane energy is 1 eV or more lies 0.49 eV higher.", "Some polarisation reaches 1 per μm at 1.07 eV, and at 1.21 eV all of them do, a spread of 0.14 eV. By axis, it is first reached at 1.07 eV across c and 1.21 eV along c.", "Up to 8 eV, the mean ε₂, smoothed by 0.1 eV, has peaks of 10 at 1.9 eV and 9.1 at 3.0 eV.", "Light of 589 nm lies above the direct gap, so the index there is the real part of a complex one, which we haven't tested and which can change fast with the wavelength. The mean index doesn't rise from 656 nm to 486, where it is 3.70 and 2.31, so it has no Abbe number.", "Sunlight (AM1.5G) offers 49.4 mA/cm² above the band gap of 0.98 eV, of which a film 500 nm thick on a mirror, with no reflection at its front, absorbs 44.1. With only the radiative loss of a perfect absorber with that gap, a film's efficiency would be 27.9%.", "Spin–orbit coupling, which is left out, narrows the least direct gap by 0.17 eV, and may move the onsets by as much.", "The onsets share the error of HSE06's gap. In our tests on 27 semiconductors to which it gave under 1 eV, HSE06 missed the measured gap by 0.2 eV on average.", "The remaining notes are on the crystal's structure and ground state.", "The ground state's band edges weren't searched for again with spin–orbit coupling, so its gap with that may be too wide.", "At its size, the gap in r²SCAN is typically 20 to 40% too narrow, by our tests, and can be under half the real one."]}, "run_times": {"this_property": ["HSE06 single point with band energies (66 atoms, 5 k-points, bands at 4 k-points): 2.6 min on 32 vCPUs (Intel Xeon).", "r²SCAN single point with independent-particle optics (66 atoms, 28 k-points, 535 bands, k·p interpolation between the k-points): 2.2 min on 16 vCPUs (Intel Xeon).", "r²SCAN single point with independent-particle optics (66 atoms, 28 k-points, 1 k-point for the optics, 90 empty bands): 84 s on 16 vCPUs (Intel Xeon).", "Together these used 2.3 vCPU-hours."]}}